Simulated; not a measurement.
{"step": "Ir(CO)* → Ir* + CO*", "face": "IrAl(110)", "about": "Part of a network of reactions for the thermal atomic layer deposition of IrAl on itself. The slab was cut from the crystal at rev-vdW-DF2's lattice (a = 3.006 Å), and is 6.5 Å thick, with its lowest 50% of atoms held and Al and Ir outermost. In rev-vdW-DF2 it had the lowest surface energy, by only 1 to 3%, of 8 endings of 5 low-index faces that aren't polar, each in its smallest cell, at chemical potentials midway between those of the film's equilibria with its two neighbouring solids. In rev-vdW-DF2's tests of this slab with Cl, CO and an adatom, a finer k-mesh than the energies' moved an energy of adsorption by up to 0.04 eV (2.2%), a wider cell (where the site was the same) by 0.02 eV (1.0%), and more held layers by 0.08 eV (4.1%), where the percentages are of those energies' mean size.", "method": "Plane-wave PAW DFT in our DFT code. rev-vdW-DF2 made the structures and vibrations, from starts that learned potentials proposed, and r²SCAN+rVV10, optB88-vdW and RPBE are single points on those structures. optB88-vdW is close kin to rev-vdW-DF2, so their agreement shows little, and RPBE has no dispersion, so it binds large fragments too weakly. A star marks what is adsorbed. Each fragment is alone in its cell on a clean face, where a film that grows is crowded and rough. Energies are electronic, with no zero-point energy unless they say so. The slab is Al32Ir32, with its lowest 32 atoms held, in a cell of 1.02 nm² by 22.5 Å, with a dipole correction. Its k-mesh is 2×2 shifted for structures and 3×3 for energies, which are extrapolated from a Gaussian smearing of 0.2 eV. Each energy had a search for lower electronic states. rev-vdW-DF2's also tested for a magnet, and the other methods have spin only where it found one. Wavenumbers are with the slab held still, so by the reduced mass the stretch of a bond to one of its atoms is too low, by up to about half where that atom is much the lighter. Reactants and products are each at their lowest found, and apart, from runs that aren't among those timed here. Atoms count as bonded within 1.22 times the sum of their covalent radii plus 0.1 Å, and hollows of different stacking aren't told apart.", "search": "The learned potential PET-MAD began 18 scans and 40 guesses with the bonds half made, and refined the lowest, which it also tried at 24 other places. Another learned potential climbed from 32 copies of the lowest tops. DFT tried 3 of the lowest paths, and a lower one may exist. Moves between sites and conformers are taken to be faster than the step. One calculator jumped between all these structures, which is the likely cause of any warning on its trajectory's energy.", "known_errors": ["Against 15 barriers of small molecules on Ru, Rh, Ir and NiAl, derived from measurements (three are those of functionals that match molecular beams, one of them RPBE), the mean absolute error was 0.41 eV (46% of the mean size) in rev-vdW-DF2, 0.50 (55%) in r²SCAN+rVV10, 0.35 (39%) in optB88-vdW and 0.16 (18%) in RPBE. On average rev-vdW-DF2 put the 7 from the gas 0.56 eV (77%) too low, the 5 splittings on the surface 0.29 eV (31%) too low and the 3 recombinations 0.28 eV (22%) too high. In rev-vdW-DF2, 29 differences between them of over 0.2 eV (0.87 on average) were 58% off, and 86% had the right sign. So rev-vdW-DF2 missed our pass mark (0.2 eV and 25%, with differences under 50% off and 85% right in sign). RPBE met it. Trends between faces are barely tested. No measured case had a halogen, a precursor or a large ligand, or was on Mo or a silicide.", "In all 26 whole reactions that were checked against tabulated enthalpies (of metal halides, carbonyls and RuO₄), all four methods put the way from the gaseous precursor to the film too far uphill, by a mean 1.6 to 1.9 eV a molecule (47% to 57% of the mean size). Their spread doesn't show this error, and how it's shared among the steps is unknown.", "A random 162 steps were searched again on PET-MAD alone, about three times as hard and from another seed. In rev-vdW-DF2 its top was over 0.1 eV lower (about 14% of a typical barrier) in 24, and that much higher in 11. Only 10 of the lower ones were converged saddles that lead to the products, and those were at most 0.5 eV lower.", "As a test of the program alone, VASP made r²SCAN+rVV10 single points on the same structures for 1099 steps of smaller fragments without spin. Its barriers differed from our DFT code's by a mean 0.004 eV (0.6% of their mean size), and by at most 0.03."], "outcome": "The top is a saddle that was converged on DFT's forces, with a negative curvature along its mode. DFT relaxations from its two sides gave the structures before and after it. Those could stop at 0.05 eV/Å, so either may be a shelf and no true minimum.", "top_above_the_reactants_eV": {"rev-vdW-DF2": 0.66, "r²SCAN+rVV10": 0.62, "optB88-vdW": 0.73, "RPBE": 0.85, "range": "0.23 eV, 32% of their mean size (0.11 eV without RPBE)"}, "reaction_energy_eV": {"rev-vdW-DF2": 0.16, "r²SCAN+rVV10": 0.14, "optB88-vdW": 0.18, "RPBE": 0.21, "range": "0.07 eV, 41% of their mean size (0.04 eV without RPBE)", "signs": "agree"}, "rates": {"about": "By transition-state theory, at kT/h over the highest in free energy of the top and the two sides, with no tunnelling, diffusion or count of equivalent paths. Where two fragments meet, a constant is per site, and is to be multiplied by both coverages. The adsorbate's atoms vibrate harmonically on a rigid slab, with imaginary modes and those under 50 cm⁻¹ raised to that, which understates the entropy of what is loosely bound.", "°C": [200, 300, 400], "forward": {"rev-vdW-DF2_zero_point_change_to_the_top_eV": -0.04, "rev-vdW-DF2_prefactor_over_the_top_at_300_°C_per_s": "2.0e+12", "log10_rate_constant_per_s": {"rev-vdW-DF2": [5.6, 6.8, 7.7], "r²SCAN+rVV10": [6.0, 7.2, 8.0], "optB88-vdW": [4.9, 6.2, 7.2], "RPBE": [3.6, 5.1, 6.2], "range": [2.4, 2.1, 1.8], "range_without_RPBE": [1.1, 1.0, 0.8]}}, "backward": {"rev-vdW-DF2_zero_point_change_to_the_top_eV": -0.04, "rev-vdW-DF2_prefactor_over_the_top_at_300_°C_per_s": "2.3e+12", "log10_rate_constant_per_s": {"rev-vdW-DF2": [7.4, 8.3, 8.9], "r²SCAN+rVV10": [7.7, 8.5, 9.1], "optB88-vdW": [7.0, 7.9, 8.6], "RPBE": [5.9, 7.1, 7.9], "range": [1.8, 1.4, 1.2], "range_without_RPBE": [0.7, 0.6, 0.5]}}}, "in_rev-vdW-DF2": {"apart": {"Ir(CO)*": "Ir to 2 Al and 2 Ir", "Ir*": "Ir to 2 Al and 2 Ir", "CO*": "C to 1 Ir"}, "along_the_path": {"before": {"eV_against_the_top_on_the_structures_mesh": -0.06, "parting_Ir1–C2_Å": 2.09, "bonded": "Ir to 2 Al and 2 Ir; C to 1 Al and 1 Ir"}, "top": {"eV_against_the_top_on_the_structures_mesh": 0.0, "parting_Ir1–C2_Å": 2.38, "bonded": "Ir to 2 Al and 2 Ir; C to 1 Ir"}, "after": {"eV_against_the_top_on_the_structures_mesh": -0.48, "parting_Ir1–C2_Å": 3.74, "bonded": "Ir to 2 Al and 2 Ir; C to 1 Ir"}}, "at_the_top": {"bonds_to_the_slab_Å": {"Ir1–Al(s)": [2.3, 2.41], "Ir1–Ir(s)": [2.69, 2.82], "C2–Ir(s)": [1.93]}, "own_bonds_Å": {"Ir1–C2": 2.38, "C2–O3": 1.2}, "bader_charge_e": -1.31, "bader_charges_e": {"Ir1": -0.96, "C2": 0.74, "O3": -1.09}, "work_function_eV": {"clean": 5.22, "with_it": 5.2}, "d_band_centre_of_the_bonded_atoms_when_clean_eV": -1.69, "largest_move_of_a_slab_atom_Å": 0.34, "wavenumbers_cm-1": "209i 75 91 127 151 191 389 403 1726", "structure_Å": "Ir1 0.00 0.00 1.52; C2 -2.29 -0.61 1.60; O3 -2.07 -0.39 2.75; Al(s) 1.19 1.50 0.05; Al(s) -0.61 -1.34 -0.25; Ir(s) -1.51 1.42 -0.21; Ir(s) 1.99 -1.06 -0.18; Ir(s) -3.21 -0.98 -0.06"}}, "run_times": ["a search for a fragment's poses with the learned potential PET-MAD (67 atoms): 257 s on 16 vCPUs (AMD EPYC).", "a search for a step's saddles with the learned potential PET-MAD (67 atoms): 433 s on 16 vCPUs (AMD EPYC).", "rev-vdW-DF2 search for a saddle and its ends in our DFT code, with the learned potential PET-MAD choosing the steps, 2 runs (67 atoms): 201 to 1,529 s each on 16 vCPUs (AMD EPYC).", "rev-vdW-DF2 relaxation of a slab in our DFT code (64 atoms): 18 s on 16 vCPUs (AMD EPYC).", "rev-vdW-DF2 single point on a slab in our DFT code, with a search for lower electronic states, 3 runs (64 to 67 atoms): 18 to 251 s each on 16 vCPUs (AMD EPYC).", "r²SCAN+rVV10 single point on a slab in our DFT code, with a search for lower electronic states, 2 runs (64 to 67 atoms): 67 to 124 s each on 16 vCPUs (AMD EPYC).", "optB88-vdW single point on a slab in our DFT code, with a search for lower electronic states, 2 runs (64 to 67 atoms): 24 to 151 s each on 16 vCPUs (AMD EPYC, Intel Xeon).", "RPBE single point on a slab in our DFT code, with a search for lower electronic states, 2 runs (64 to 67 atoms): 18 to 56 s each on 16 vCPUs (AMD EPYC, Intel Xeon).", "searches for saddles and their ends with a learned potential, and not DFT (67 atoms): 44 s on one shared H100.", "rev-vdW-DF2 force constants of an adsorbate by finite differences in our DFT code (67 atoms): 202 s on 16 vCPUs (AMD EPYC)."]}